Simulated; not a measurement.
{"formula": "Mn2CoSi", "space_group": "Pmmm", "property": "magnetic ground state among collinear orders", "method": {"name": "r²SCAN", "program": "dft", "known_error": "On metals of V to Ni other than oxides and halides in our tests, it told rightly whether a magnet has a net moment or is an antiferromagnet in 82 of 96, made strong magnets' net moments 14% too large on average, and gave moments to 13 of 22 that have no magnetic order. Its competing phases and elements may have used any of our builds. Put on one zero, their energies agreed within 0.13 meV per atom in nine of ten, but about one magnetic run in fifty ended in another state."}, "notes": ["The moments are spins alone, and a site's is that within a sphere whose radius is about 0.4 of its atom's shortest bond.", "A label such as Mn1 counts that element's sites, in the structure's order.", "The polarisation is averaged over about 0.1 eV.", "Moments that are too large can reverse the polarisation's sign, as they do in iron.", "r²SCAN puts the magnetic metals Cr, Fe and Co too low in energy beside many of their compounds, so one that has been made can seem unstable, most of all where that element is among its competing phases.", "In our tests r²SCAN made most magnetic metals' net moments too large, a few by over half. A weak moment can be several times too large, and even a large one may not be real.", "r²SCAN's large moments on Mn made several metals' volumes over 5% too large in our tests."], "caution": "Some of these results are doubtful; see the notes after them.", "values": {"magnetic_order": "ferrimagnetic", "kind_of_order_is_decided_in_this_method": true, "net_moment_μB_per_formula_unit": 2.15, "magnetisation_T": 0.53, "site_moments_μB": {"Mn1": 3.34, "Mn2": -2.6, "Co": 1.4, "Si": 0.04}, "spin_polarisation_at_fermi_level_percent": 48, "list_of_orders": [{"order": "the ground state's order (spins opposed in none of the Co–Mn1 pairs at 2.48 Å and all of the Mn1–Mn2 pairs at 2.52 Å)", "energy_meV_per_magnetic_atom": -103}, {"order": "parallel spins", "energy_meV_per_magnetic_atom": 0}, {"order": "spins opposed in half of the Co–Mn1 pairs at 2.48 Å and half of the Mn1–Mn2 pairs at 2.52 Å", "energy_meV_per_magnetic_atom": 25}]}, "structure": {"cell": {"a": 3.208, "b": 3.789, "c": 3.892}, "sites": [["Mn", "1a", 0, 0, 0], ["Mn", "1d", 0.5, 0, 0.5], ["Co", "1f", 0.5, 0.5, 0], ["Si", "1g", 0, 0.5, 0.5]], "relaxed_in": "r²SCAN", "starting_structure": "a calculated one from the Alexandria database"}, "ground_state": {"method": "r²SCAN", "program": "dft", "energy_above_hull_meV_per_atom": 114}, "notes_on_the_results": {"notes": ["By their coarse meshes of k-points, the list's energies can be several meV off.", "Another structure of this formula, one from the Materials Project in space group F-43m, lies 43 meV per atom below the crystal.", "Spins are parallel out to 2.48 Å, and opposed in all of the Mn1–Mn2 pairs at 2.52 Å and in all of the Co–Mn2 pairs at 2.72 Å.", "This is the lowest state found from 30 collinear starts. The list's distances and energies, per Mn or Co atom, are from rougher runs with fewer k-points, on one structure close to the final one. With the two compared states relaxed and with the full k-points, this state lies 14.9 meV per Mn or Co atom below the state that parallel spins led to. Some spins of a parallel start turned over by themselves, so there is no relaxed parallel state to compare with. The list leaves out further states, from +84 up."]}}